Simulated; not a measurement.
{"formula": "Ca10(PO4)6Se", "space_group": "P-3", "property": "Seebeck coefficient against doping and temperature", "of": {"carriers": "electrons"}, "method": {"name": "Boltzmann equation at a constant relaxation time, on HSE06's bands with spin–orbit coupling, as our own script fitted them to its levels and r²SCAN's", "program": "The DFT code and BoltzTraP2 26.3.1", "known_error": "In our only tests with gaps over 1 eV in r²SCAN, on three oxides and TiCoSb, whose gaps reach 2.2 eV, it fell short of all 14 measured coefficients, typically by a third. Our checks add no k-points between the lines that a note describes, so a value can occasionally be off by several times what they show, above all where many bands cross near an edge, as in a supercell."}, "notes": ["Each mass is that of one parabolic band with as many electrons and the same conductivity or Seebeck coefficient.", "The values without an axis are for grains of all orientations side by side.", "While one sign of carrier conducts, the coefficient depends on how the relaxation time changes with energy, and not on its length. The second set of values has scattering in proportion to the density of states, which in doped crystals missed measurements by more, nearly always falling short, and sometimes had the wrong sign.", "The highest power factor is sought among the dopings of 10¹⁷ to 10²¹ per cm³ that give the coefficient the carriers' own sign, and leave the Fermi level within 0.5 eV of the gap.", "Doping only moves the Fermi level in the static crystal's bands, which is crude at 10²¹ per cm³. Phonon drag and polarons are left out, and whether the crystal can be so doped or so heated isn't calculated.", "The remaining notes are on the crystal's structure and ground state.", "The gap in r²SCAN is typically 20 to 30% too narrow, by our tests."], "values": {"net_doping_per_cm3": [1e+18, 1e+19, 1e+20, 1e+21], "seebeck_coefficient_microvolt_per_K": {"300 K": [-468, -274, -111, -29], "600 K": [-570, -373, -190, -52], "900 K": [-627, -429, -238, -71]}, "seebeck_coefficient_with_scattering_by_density_of_states_microvolt_per_K": {"300 K": [-412, -219, -60, -56], "600 K": [-504, -307, -127, -76], "900 K": [-571, -374, -190, -95]}, "seebeck_coefficient_by_axis_microvolt_per_K": {"a": {"300 K": [-458, -264, -94, 39], "600 K": [-535, -338, -146, 39], "900 K": [-572, -374, -176, 28]}, "c": {"300 K": [-477, -283, -124, -38], "600 K": [-594, -397, -215, -63], "900 K": [-653, -456, -263, -82]}}, "conductivity_over_relaxation_time_1e18_per_ohm_m_s": {"300 K": [0.034, 0.34, 3.1, 18], "600 K": [0.029, 0.29, 2.7, 18], "900 K": [0.025, 0.25, 2.4, 18]}, "conductivity_over_relaxation_time_by_axis_1e18_per_ohm_m_s": {"a": {"300 K": [0.024, 0.24, 2.0, 3.2], "600 K": [0.018, 0.17, 1.5, 3.1], "900 K": [0.012, 0.12, 1.1, 2.9]}, "c": {"300 K": [0.055, 0.54, 5.3, 49], "600 K": [0.053, 0.53, 5.2, 48], "900 K": [0.051, 0.51, 5.1, 48]}}, "fermi_level_above_the_conduction_band_bottom_eV": {"300 K": [-0.08, -0.01, 0.08, 0.29], "600 K": [-0.21, -0.09, 0.05, 0.3], "900 K": [-0.38, -0.2, 0.0, 0.3]}, "conductivity_mass_in_electron_masses": {"300 K": [0.82, 0.83, 0.9, 1.5], "600 K": [0.96, 0.97, 1.0, 1.5], "900 K": [1.1, 1.1, 1.2, 1.6]}, "seebeck_mass_in_electron_masses": {"300 K": [0.82, 0.83, 0.88, 0.96], "600 K": [0.91, 0.91, 0.95, 0.87], "900 K": [0.94, 0.94, 0.95, 0.81]}, "highest_power_factor_over_relaxation_time_1e10_W_per_m_K2_s": {"300 K": 3.9, "600 K": 10, "900 K": 16}, "doping_at_that_power_factor_per_cm3": {"300 K": 8e+19, "600 K": 2e+20, "900 K": 3e+20}, "seebeck_coefficient_at_that_power_factor_microvolt_per_K": {"300 K": -126, "600 K": -144, "900 K": -162}, "gap_of_these_bands_eV": 4.88}, "structure": {"cell": {"a": 9.497, "c": 6.827}, "sites": [["Ca", "2d", "1/3", "2/3", 0.0124], ["Ca", "2d", "1/3", "2/3", 0.5204], ["Ca", "6g", 0.0128, 0.2626, 0.7496], ["P", "6g", 0.029, 0.4002, 0.2511], ["O", "6g", 0.0704, 0.3069, 0.4043], ["O", "6g", 0.0993, 0.3902, 0.0525], ["O", "6g", 0.1159, 0.5838, 0.302], ["O", "6g", 0.1569, 0.6734, 0.7551], ["Se", "1a", 0, 0, 0]], "relaxed_in": "r²SCAN", "starting_structure": "a measured one from the Crystallography Open Database"}, "ground_state": {"method": "r²SCAN", "program": "dft", "energy_above_hull_meV_per_atom": 0, "magnetic_order": "none"}, "notes_on_the_results": {"notes": ["The bands are r²SCAN's, corrected by a fit to HSE06's own levels at 33 k-points. Near the edges the fit misses a point that is left out of it by about 1 meV, on average.", "The bands have a gap of 4.88 eV, against a gap of 4.10 eV in r²SCAN with spin–orbit coupling.", "Within 0.3 eV of their bottom, the conduction bands have minima at Γ (one valley).", "The sums count the calculated bands' states within 1.2 eV of the band edges, with BoltzTraP2's limit on the Fermi function's argument (fd._FD_XMAX) set to 60. For the second set, our script finds the mean squared velocity at each energy in bins of 0.005 meV, on up to eight randomly shifted k-meshes.", "BoltzTraP2 interpolated the bands from 324 k-points that symmetry leaves distinct, and misses further points near the edges by about 1 meV. The crystal's lattice planes lie up to 8.2 Å apart, so each k-point near a band edge was put on a line of 16 across the zone, at right angles to those planes. As a check, the sums were repeated with lines of half as many, with other random shifts. That changes the given tables of Seebeck coefficients and conductivities by 1% or less, with a coefficient's size taken as at least 86 μV/K and at most 500."]}, "run_times": {"this_property": ["r²SCAN+SOC single point with band energies, 4 runs (41 atoms, 24 k-points): from 25 s (bands at 3 k-points) to 95 s (bands at 34 k-points) on 16 vCPUs (AMD EPYC), summing to 4.4 min.", "Gaussian-process model of a hybrid's correction to the bands, 3 runs: 1 s each on 4 vCPUs (AMD EPYC), summing to 3 s.", "HSE06+SOC single point with band energies, 5 runs (41 atoms, 9 k-points, bands at 6 k-points, light settings): 2.8 to 3.6 min each on 32 vCPUs (AMD EPYC), summing to 15 min.", "r²SCAN+SOC single point with band energies, 5 runs (41 atoms, 24 k-points, bands at 55 k-points): 2.0 to 7.2 min each on 16 vCPUs (Intel Xeon), summing to 17 min.", "BoltzTraP2, band interpolation and Boltzmann transport, 2 runs (41 atoms, 4 bands): 8 s (324 irreducible k-points) and 8 s (108 irreducible k-points) on 4 vCPUs (AMD EPYC).", "BoltzTraP2, band interpolation and search for valleys (41 atoms, 4 bands, 55 irreducible k-points): 2 s on 4 vCPUs (AMD EPYC).", "Together these used 14 vCPU-hours."]}}